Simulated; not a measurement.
{"formula": "TiTa5Mo6", "space_group": "Immm", "property": "electric field gradients and quadrupole couplings", "method": {"name": "r²SCAN", "program": "dft", "known_error": "In our tests on 74 crystals, 83 quadrupole couplings of various elements lay typically 10% from the measured ones, and within 25% four times in five, though small ones can be far off."}, "notes": ["Spin–orbit coupling is left out, which can move the gradients at and beside Ta. In our tests it moved some heavy elements' by next to nothing, and Bi's in Bi₂Se₃ by over half."], "caution": "Some of these results are doubtful; see the notes after them.", "values": {"sites": null}, "structure": {"cell": {"a": 4.535, "b": 6.415, "c": 13.604}, "sites": [["Ti", "2a", 0, 0, 0], ["Ta", "2d", 0.5, 0, 0.5], ["Ta", "4i", 0, 0, 0.3333], ["Ta", "4j", 0.5, 0, 0.1654], ["Mo", "4h", 0, 0.2499, 0.5], ["Mo", "8l", 0, 0.2501, 0.1666]], "relaxed_in": "r²SCAN", "starting_structure": "a guess, made by putting other elements into a known structure and scaling its cell"}, "ground_state": {"method": "r²SCAN", "program": "dft", "energy_above_hull_meV_per_atom": 22, "magnetic_order": "none"}, "notes_on_the_results": {"notes": ["The gradients are for atoms at rest. Vzz is the tensor's principal value of largest size, in 10²¹ V/m², and η its asymmetry. C_Q is the size of eQVzz/h, for ⁴⁹Ti, which has spin 7/2 and Q = +247 mb (Stone, IAEA, INDC(NDS)-0833, 2021). A site's number counts its element's sites in the structure's order. None is given as a value, since a gradient at Ti didn't settle.", "The gradient at Ti didn't settle, since its Vzz of about +0.31 changes by 0.08 on a coarser mesh of k-points.", "Vzz at other sites: Ta1 −1.83, Ta2 −0.82, Ta3 +0.70, Mo1 +1.21, Mo2 +0.93. Vzz at Ta2 and Ta3 is unsure, since it changes much with the k-points.", "At another element's site that isn't called unsure, a coarser mesh of k-points may change the gradient by up to a quarter, or by 0.04 × 10²¹ V/m² where it is small."]}, "run_times": {"this_property": ["r²SCAN single point with electric field gradients, 2 runs (12 atoms): 8 s (480 k-points) and 12 s (960 k-points) on 16 vCPUs (AMD EPYC)."]}}